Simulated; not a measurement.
{"formula": "LaSbS2Br2", "space_group": "P2_1/c", "property": "point defect", "of": {"defect": "V on Sb's site", "site_is_one_of": [["Sb", "4e", 0.2277, 0.6584, 0.9462], ["Sb", "4e", 0.2328, 0.0464, 0.9569]]}, "method": {"name": "r²SCAN+rVV10 supercell at one k-point, searched from several starting structures in PBEsol, corrected for its size, and set against HSE06's band edges", "program": "VASP 6.6.1, with our DFT code for the band edges and the permittivity, and pydefect 0.10.1 for the correction", "known_error": "Twenty-nine levels of Ti to Cu, nearly all in tetrahedral semiconductors, were 0.2 eV from measured ones on average, but both in gaps of over 3.5 eV were 0.8 too high; formation energies were 0.5 eV off for Schottky and Frenkel pairs, nearly all in halides, and a like calculation of neutral oxygen vacancies was 0.8 eV off."}, "notes": ["Charges from +2 to −2 were calculated, in a supercell of 96 atoms whose images lie 12.7 Å apart. There, at one mean-value k-point, away from Γ, VASP relaxed 34 defect structures with PBEsol, and then, with r²SCAN+rVV10, the best at each charge that the defect held. A relaxation stops, often at its first step in the second functional, once it is predicted to gain under 4 meV more in the first or 8 meV in the second, and that gain is counted. One that runs out of steps may have up to 50 meV left. The size correction (after Kumagai and Oba) uses a static permittivity of 9.7 to 13.4 by axis.", "Only the nearest neighbours are listed, so longer bonds may be left out.", "The remaining notes are on the crystal's structure and ground state.", "The gap in r²SCAN+rVV10 is typically 20 to 30% too narrow, by our tests."], "caution": "Some of these results are doubtful; see the notes after them.", "values": {"stable_charges": null, "transition_levels": null, "formation_energy_with_fermi_level_at_valence_band_top_eV": null, "formation_energy_with_fermi_level_in_mid_gap_eV": null}, "structure": {"cell": {"a": 8.796, "b": 9.226, "c": 17.235, "beta": 104.43}, "sites": [["La", "4e", 0.1125, 0.1307, 0.2354], ["La", "4e", 0.3775, 0.6239, 0.256], ["Sb", "4e", 0.2277, 0.6584, 0.9462], ["Sb", "4e", 0.2328, 0.0464, 0.9569], ["S", "4e", 0.0287, 0.6498, 0.4492], ["S", "4e", 0.1613, 0.6699, 0.8017], ["S", "4e", 0.1644, 0.0703, 0.8121], ["S", "4e", 0.4262, 0.6481, 0.4483], ["Br", "4e", 0.0532, 0.617, 0.1261], ["Br", "4e", 0.3375, 0.5668, 0.6573], ["Br", "4e", 0.3419, 0.1801, 0.6647], ["Br", "4e", 0.4223, 0.1208, 0.3685]], "relaxed_in": "r²SCAN+rVV10", "starting_structure": "a measured one from the Crystallography Open Database"}, "ground_state": {"method": "r²SCAN+rVV10", "program": "our DFT code", "energy_above_hull_meV_per_atom": 0, "magnetic_order": "none"}, "notes_on_the_results": {"notes": ["The band edges are HSE06's, by our DFT code, 3.0 eV apart. Aligned by the mean electrostatic potential, HSE06's valence-band top lies 0.31 eV below r²SCAN+rVV10's, and its conduction-band bottom 0.23 eV above r²SCAN+rVV10's, whose gap is 2.46 eV with the supercell's settings. These values leave out spin–orbit coupling, which narrows the ground state's gap by 0.07 eV. Unless it is said below, a deep level stays put while those edges move, so its depth changes by that edge's shift.", "The defect's levels aren't settled, since at a charge of +1, 0 and −1 a run didn't finish or didn't settle.", "The study goes on without counting those runs of the defect, so none of the numbers below is settled. As the Fermi level rises through the gap, the defect's charge goes from +2 to +1, then 0, then −1, then −2. (+2/+1) lies 0.35 eV above the valence-band top and 2.63 eV below the conduction-band bottom. (+1/0) lies 0.94 eV above the valence-band top and 2.05 eV below the conduction-band bottom. (0/−1) lies 1.80 eV above the valence-band top and 1.19 eV below the conduction-band bottom. (−1/−2) lies 2.65 eV above the valence-band top and 0.34 eV below the conduction-band bottom.", "At a charge of +2, it has 4 S at 2.12 to 2.57 Å, where Sb had 3 S at 2.43 to 2.53 Å, and lies 0.9 Å off the site, and one S atom has moved 0.8 Å towards the defect's site. At a charge of +1, with one unpaired electron and 80% of the atoms' spin on one V, it has 3 S at 2.16 to 2.31 Å, where Sb had 3 S at 2.43 to 2.53 Å, and lies 0.7 Å off the site. At a charge of 0, with two unpaired electrons and 89% of the atoms' spin on one V, it has 4 S at 2.23 to 2.62 Å, where Sb had 3 S at 2.43 to 2.53 Å, and lies 0.5 Å off the site. At a charge of −1, with three unpaired electrons and 93% of the atoms' spin on one V, it has 4 S at 2.41 to 2.68 Å and 1 Br at 2.98 Å, where Sb had 3 S at 2.43 to 2.53 Å, and lies 0.4 Å off the site. At a charge of −2, with four unpaired electrons and 79% of the atoms' spin on one V, it has 4 S at 2.43 to 2.72 Å and 1 Br at 2.89 Å, where Sb had 3 S at 2.43 to 2.53 Å, and lies 0.4 Å off the site.", "Formation energy, not settled: 1.53 eV with the Fermi level in mid-gap (0.24 eV at the valence-band top and 0.00 eV at the conduction-band bottom), under the conditions of growth that favour the defect most, with chemical potentials, counted from the elements at 0 K, of −2.68 eV for V and −0.43 eV for Sb, in equilibrium with solid LaBr₃ from the Materials Project, solid La₄S₃Br₆ (structure by analogy), solid V₃S₄ from the Materials Project and solid V₅S₈ from the Materials Project.", "At a charge of −1 the defect can capture a hole from the valence-band top, which frees 1.80 eV. Its luminescence isn't settled, since its levels aren't, so these numbers are only for information. The atoms then move, by 6.1 amu^½ Å in mass-weighted distance, and give 0.52 eV to phonons, so the emission peaks at 1.28 eV. Of that relaxation, 0.13 eV is the correction for the cell's size, mostly for the ions' polarisation beyond it. The motion and its forces are only those within the cell. By the forces that set off that motion, the phonons' mean energy is 29 meV, and so the Huang–Rhys factor is 18. That makes the band 0.29 eV wide at half its height in the cold, and 0.41 eV at 300 K. The two states' parabolas cross 0.78 eV up, which is the classical barrier to capture without light. Any error in HSE06's gap passes into these energies.", "At a charge of +2, +1, 0, −1 and −2 at least one starting structure didn't settle, or rearranged the whole cell, and is left out. It didn't settle on every site, so a lower one may have been missed. Where V has a partly filled d or f shell, its levels are less sure, since r²SCAN misplaces such a shell."]}, "run_times": {"this_property": ["Our DFT code, r²SCAN single point, 2 runs (48 atoms): 24 s (36 k-points) and 37 s (12 k-points) on 16 vCPUs.", "Our DFT code, r²SCAN single point with band energies, 2 runs (48 atoms, 12 k-points): 36 s (bands at 38 k-points) and 37 s (bands at 37 k-points) on 16 vCPUs (AMD EPYC).", "Our DFT code, HSE06 single point with band energies (48 atoms, 4 k-points, bands at 3 k-points): 15 min on 32 vCPUs (Intel Xeon).", "Our DFT code, r²SCAN single point with band energies (48 atoms, 16 k-points, bands at 4 k-points): 39 s on 16 vCPUs (Intel Xeon).", "Our DFT code, r²SCAN DFPT Γ-point phonons, permittivity and Born charges with their ground state (48 atoms, 12 k-points, further k-points of its own for the field's response): 15 min on 16 vCPUs (Intel Xeon).", "pydefect, finite-size charge corrections, 22 runs: 1 to 4 s each on 4 vCPUs, summing to 46 s.", "Its runs, timed or not, include those on the perfect crystal, and any on an element, but not those behind its hull of competing phases."]}}